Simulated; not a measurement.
{"formula": "U3Si", "space_group": "I4/mcm", "property": "surface energy and work function", "of": {"face": "(1 1 0)", "terminations": ["4 U, with U at 1.86 Å beneath it as cut", "U, with 2 Si at 0.25 Å beneath it as cut"]}, "method": {"name": "r²SCAN on a slab", "program": "dft", "known_error": "In our r²SCAN tests on four faces of Fe and Ni, work functions were 0.25 to 1.0 eV too low, and Fe's mean surface energy matched measurement; other magnets' are untested."}, "notes": ["The slab was started in the crystal's magnetic order, and no other was tried at the face.", "Its f electrons can settle in other orbitals than the crystal's, which isn't checked directly. In our tests that moved a metal's surface energy by about 0.1 J/m², and made an oxide's far too high.", "The surface stress is rough: in our test on one face of a metal, it went from 0.8 to 1.9 N/m with the mesh and the thickness.", "The moments are sizes, for each element's outermost atoms, however deep those lie. Each is within a sphere whose radius is about 0.4 of its atom's shortest bond, so a change in that bond at the face changes the value by that alone.", "The cut breaks 24.9 U–U (2.83 to 3.71 Å) and 22.2 U–Si (2.99 to 3.02 Å) bonds per nm², for the two new faces together.", "The slab's two sides differ, so its energy and stress are their means, and any pair of numbers is in the order of the terminations.", "The slab is bare and stoichiometric. A learned potential (PET-OMat) chose its cut and starting positions, from which r²SCAN relaxed it, with its middle held. A reconstruction may have been missed, and no other thickness was tried.", "The values leave out spin–orbit coupling.", "The remaining notes are on the crystal's structure and ground state.", "A partly filled 5f shell has several states in r²SCAN, and a calculation can end in one that is up to 0.1 eV per atom above the lowest, with another gap and another ranking of the magnetic orders. In our tests, r²SCAN's volumes for metals with moments on uranium ran from 4% too small to 7% too large.", "DFT can miss strong correlation in the 5f bands of uranium, so the real states at the Fermi level may be quite different.", "r²SCAN can give a metal moments that are too large, or that the real one lacks, and can choose the wrong order."], "caution": "Some of these results are doubtful; see the notes after them.", "values": {"mean_surface_energy_J_per_m2": 1.6, "work_function_eV": [3.48, 3.26], "mean_tensile_surface_stress_averaged_over_directions_N_per_m": 1.5, "outer_atoms_move_out_from_slab_middle_A": [{"U": -0.06}, {"U": 0.25}], "moment_within_spheres_of_topmost_atoms_μB": [{"U": 1.86}, {"U": 2.53}], "their_moment_within_spheres_in_the_crystal_μB": [{"U": 0.41}, {"U": 0.55}]}, "structure": {"cell": {"a": 5.971, "c": 8.553}, "sites": [["U", "4b", 0, 0.5, 0.25], ["U", "8h", 0.2199, 0.7199, 0], ["Si", "4a", 0, 0, 0.25]], "relaxed_in": "r²SCAN", "starting_structure": "a measured one from the Crystallography Open Database", "slab": {"atoms": 24, "thickness_A": 12.7, "surface_cell": {"a": 6.01, "b": 6.01, "gamma": 90.7}}}, "ground_state": {"method": "r²SCAN", "program": "dft", "energy_above_hull_meV_per_atom": 5, "magnetic_order": "ferromagnetic"}, "notes_on_the_results": {"notes": ["Those differ slightly, which adds to the error of any difference between the runs, and can by itself fail a check.", "The remaining notes are on the crystal's structure and ground state.", "The ground state's moments on uranium are the spins alone, without the orbital moments that spin–orbit coupling brings. The real moments on uranium, and their order, may be quite different, and in many such metals they vanish."]}, "run_times": {"this_property": ["The learned potential PET-OMat, first guess at the structure, which DFT may not use (8 atoms): 9 s on 4 vCPUs (AMD EPYC).", "The learned potential PET-OMat, screening and relaxations of candidate slabs, 3 runs (at most 96 atoms): from 31 s (1 face) to 3.6 min (12 faces) on 16 vCPUs (AMD EPYC), summing to 4.7 min.", "r²SCAN relaxation in a fixed cell, 3 runs (24 atoms, spin-polarised, cell with vacuum): from 2.1 min (49 k-points, 8 steps) to 3.8 min (36 k-points, 10 steps) on 16 vCPUs (AMD EPYC), summing to 9.2 min.", "r²SCAN single point, 5 runs (spin-polarised): from 35 s (8 atoms, 1,296 k-points) to 3.0 min (24 atoms, 90 k-points, cell with vacuum) on 16 vCPUs (AMD EPYC), summing to 8.9 min.", "r²SCAN single point (24 atoms, 100 k-points, spin-polarised, cell with vacuum): 9.2 min on 16 vCPUs (AMD EPYC).", "Together these used 8.6 vCPU-hours.", "These runs were for 3 cuts of its faces together."]}}